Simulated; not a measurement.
{"material": "Al(001) on MgF₂(110) (rutile structure)", "family": "metal films on oxides and halides", "design": {"metal": "Al(001)", "substrate": "MgF2(110)"}, "interface": "Al(001) on MgF₂(110) (rutile structure)", "metal_structure": "fcc", "model": "A clean film on a clean face, at 0 K. It is strained to a common cell with at least six of its atoms to a layer, and never to a smaller one or a multiple of that, even where the two lattices match, so it usually meets the face at many different sites. The work of adhesion is the work to part them, or twice the metal's surface energy if that is less. The contact angle follows from it by the Young–Dupré equation.", "method": "r²SCAN+rVV10 with PAW at 450 eV, in the DFT code. The learned potential PET-MAD searched for the face's reconstruction and the film's placing, and DFT relaxed the lowest that it found, with the ceramic's lower half held and the film's outer layers rigid. There is no dipole correction. Each material's crystal and surface energy, and an insulator's band edges, were calculated once beforehand, and aren't among this design's timed runs.", "check_against_measurements": {"summary": "The work of adhesion was compared with published wetting, mostly read at second hand (Harding 1970, Ogino 1973, Li 1992, Gladkikh 2015, and others). Nearly all is of liquid drops, whose works were divided by 0.78, the median ratio of the liquids' measured tensions to the calculated surface energies. On 46 pairs, changes were 0.73 J/m² off, against 0.84 for predicting none, but changes of substrate alone were no better than predicting none, and Fe, Co and Ni on silica came out about 1 J/m² too low. So the least change is supported only for a change of metal. A single contact angle, fitted to all pairs, does better, at 0.60. Pairs that reacted in the laboratory were left out, though some are allowed here, such as Ti on MgO. The angle was not scored, and the height and the barrier are unchecked. Three pairs that were found later, on Y₂O₃ and BaTiO₃, were missed by 0.4 to 0.6 J/m², and leave those figures nearly as they are. Only 16 of the listed crystals were compared, so the rest are unchecked, as are films of Sb, Bi and compounds.", "properties": {"work of adhesion": {"bar": "missed, with an error in a change of 0.73 J/m² where at most 0.45 was allowed, and 73% of signs right where 80% were needed", "least_change_taken_as_resolved": "0.8 J/m²"}}, "failed": {"a work of adhesion's change between two substrates": "an error in a change of 0.68 J/m², against a bar of 0.45 and 0.60 for predicting no change"}}, "work_of_adhesion_J_per_m2": 0.52, "work_to_part_J_per_m2": 0.52, "work_to_part_before_sides_relax_J_per_m2": 0.84, "work_to_part_by_PET_MAD_J_per_m2": 0.33, "given_back_as_sides_relax_J_per_m2": {"film": 0.05, "ceramic": 0.27}, "contact_angle_degrees": 124, "metal_surface_energy_J_per_m2": 1.2, "ceramic_surface_energy_mean_of_both_faces_J_per_m2": 0.91, "first_layer_above_highest_ceramic_atom_angstrom": 1.91, "first_layer_to_nearest_ceramic_atom": {"Al–F": {"least_angstrom": 1.92, "mean_angstrom": 2.72, "film_atoms": 12, "film_atoms_near_the_least": 5, "near_means_within_angstrom": 0.35}, "Al–Mg": {"least_angstrom": 3.39, "mean_angstrom": 3.52, "film_atoms": 12, "film_atoms_near_the_least": 12, "near_means_within_angstrom": 0.35}}, "in_the_top_angstrom_of_a_cell_of_the_bare_face": "1 F", "area_angstrom2": 98.9, "film_principal_strains": [0.0641, -0.0266], "angle_as_laid_between_film_shortest_in_plane_bond_and_face_shortest_repeat_degrees": 23.2, "k_mesh": [4, 2, 1], "electron_barrier_with_HSE06_edges_eV": 2.2, "ceramic_HSE06_gap_on_its_mesh_eV": 9.54, "barrier_range_over_the_middle_atoms_eV": 1.15, "barrier_definition": "The bulk's HSE06 conduction edge, lined up on the electrostatic potential at the slab's middle atoms, less the slab's r²SCAN+rVV10 Fermi level. The range is the span of those atoms' line-ups. That span is between single sites of a thin, relaxed slab, and isn't the mean's error. In 173 test designs the innermost atoms alone moved the mean by at most about 0.25 eV.", "bulk_HSE06_and_r2SCAN_edges_seconds_on_16_CPUs": 7, "structure_relaxed_by_PET_MAD": {"cell_angstrom": [[-6.511, 0.0, 0.0], [0.0, -15.191, 0.0], [0.0, 0.0, 28.027]], "elements": ["F", "F", "F", "F", "F", "Mg", "Mg", "Mg", "Mg", "Mg", "Mg", "Mg", "Mg", "Mg", "Mg", "F", "F", "F", "F", "F", "F", "F", "F", "F", "F", "F", "F", "F", "F", "F", "F", "F", "F", "F", "F", "Mg", "Mg", "Mg", "Mg", "Mg", "Mg", "Mg", "Mg", "Mg", "Mg", "F", "F", "F", "F", "F", "F", "F", "F", "F", "F", "F", "F", "F", "F", "F", "F", "F", "F", "F", "F", "Mg", "Mg", "Mg", "Mg", "Mg", "Mg", "Mg", "Mg", "Mg", "Mg", "F", "F", "F", "F", "F", "F", "F", "F", "F", "F", "F", "F", "F", "F", "F", "Al", "Al", "Al", "Al", "Al", "Al", "Al", "Al", "Al", "Al", "Al", "Al", "Al", "Al", "Al", "Al", "Al", "Al", "Al", "Al", "Al", "Al", "Al", "Al", "Al", "Al", "Al", "Al", "Al", "Al", "Al", "Al", "Al", "Al", "Al", "Al", "Al", "Al", "Al", "Al", "Al", "Al", "Al", "Al", "Al", "Al", "Al", "Al"], "positions_angstrom": [[-3.255, -12.157, 5.5], [-3.255, -9.119, 5.5], [-3.255, -6.081, 5.5], [-3.255, -3.042, 5.5], [-3.255, -0.004, 5.5], [-3.253, -10.638, 6.635], [-3.253, -7.6, 6.635], [-3.253, -4.561, 6.635], [-3.253, -1.523, 6.635], [-3.253, -13.676, 6.635], [-6.509, -12.156, 6.85], [-6.509, -9.118, 6.85], [-6.509, -6.079, 6.85], [-6.509, -3.041, 6.85], [-6.509, -0.003, 6.85], [-5.281, -10.637, 6.673], [-5.281, -7.598, 6.673], [-5.281, -4.56, 6.673], [-5.281, -1.522, 6.673], [-5.281, -13.675, 6.673], [-1.224, -10.637, 6.669], [-1.224, -7.598, 6.669], [-1.224, -4.56, 6.669], [-1.224, -1.522, 6.669], [-1.224, -13.675, 6.669], [-3.253, -12.155, 8.052], [-3.253, -9.117, 8.052], [-3.253, -6.079, 8.052], [-3.253, -3.04, 8.052], [-3.253, -0.002, 8.052], [-6.511, -12.153, 8.766], [-6.511, -9.115, 8.766], [-6.511, -6.077, 8.766], [-6.511, -3.039, 8.766], [-6.511, -0.0, 8.766], [0.0, -10.634, 10.04], [0.0, -7.596, 10.04], [0.0, -4.557, 10.04], [0.0, -1.519, 10.04], [0.0, -13.672, 10.04], [-3.256, -12.153, 10.04], [-3.256, -9.115, 10.04], [-3.256, -6.076, 10.04], [-3.256, -3.038, 10.04], [-3.256, 0.0, 10.04], [-1.971, -10.634, 10.04], [-1.971, -7.596, 10.04], [-1.971, -4.557, 10.04], [-1.971, -1.519, 10.04], [-1.971, -13.672, 10.04], [-4.54, -10.634, 10.04], [-4.54, -7.596, 10.04], [-4.54, -4.557, 10.04], [-4.54, -1.519, 10.04], [-4.54, -13.672, 10.04], [-6.504, -12.157, 11.361], [-6.511, -9.115, 11.353], [-6.517, -6.072, 11.358], [-6.519, -3.042, 11.359], [-6.498, 0.002, 11.358], [-3.25, -12.162, 12.049], [-3.247, -9.112, 12.034], [-3.245, -6.056, 12.051], [-3.256, -3.06, 12.052], [-3.244, 0.029, 12.052], [-3.225, -10.629, 13.273], [-3.263, -7.592, 13.269], [-3.265, -4.565, 13.351], [-3.244, -1.514, 13.255], [-3.224, -13.651, 13.346], [-6.486, -12.143, 13.325], [-6.498, -9.11, 13.317], [-6.519, -6.08, 13.317], [-6.515, -3.032, 13.319], [-6.486, 0.001, 13.317], [-5.196, -10.633, 13.326], [-5.237, -7.6, 13.308], [-5.24, -4.552, 13.357], [-5.216, -1.529, 13.324], [-5.204, -13.659, 13.389], [-1.25, -10.617, 13.325], [-1.293, -7.591, 13.331], [-1.285, -4.561, 13.39], [-1.272, -1.502, 13.328], [-1.249, -13.672, 13.351], [-3.05, -12.081, 14.615], [-3.244, -9.104, 14.603], [-3.426, -6.143, 14.62], [-3.152, -2.988, 14.617], [-3.326, -0.037, 14.616], [-7.421, -14.164, 16.605], [-5.03, -12.906, 16.672], [-8.643, -11.718, 16.462], [-6.471, -16.694, 16.508], [-10.299, -15.372, 16.521], [-7.874, -20.463, 16.663], [-5.484, -19.21, 16.627], [-9.121, -18.002, 16.51], [-6.793, -22.962, 16.493], [-4.271, -21.661, 16.47], [-6.127, -25.608, 16.5], [-9.704, -24.287, 16.549], [-9.449, -13.511, 18.481], [-6.768, -12.233, 18.62], [-4.028, -10.994, 18.45], [-8.364, -16.036, 18.49], [-5.664, -14.821, 18.603], [-9.96, -19.846, 18.481], [-7.243, -18.54, 18.61], [-4.539, -17.32, 18.481], [-8.875, -22.365, 18.446], [-6.14, -21.127, 18.621], [-7.799, -24.872, 18.536], [-5.1, -23.676, 18.523], [-7.534, -14.139, 20.532], [-4.821, -12.873, 20.532], [-8.619, -11.607, 20.532], [-6.449, -16.671, 20.532], [-10.247, -15.405, 20.532], [-8.077, -20.469, 20.532], [-5.364, -19.203, 20.532], [-9.162, -17.937, 20.532], [-6.992, -23.0, 20.532], [-4.278, -21.734, 20.532], [-5.906, -25.532, 20.532], [-9.705, -24.266, 20.532], [-9.433, -13.506, 22.527], [-6.72, -12.24, 22.527], [-4.007, -10.974, 22.527], [-8.348, -16.038, 22.527], [-5.635, -14.772, 22.527], [-9.976, -19.836, 22.527], [-7.263, -18.57, 22.527], [-4.55, -17.304, 22.527], [-8.891, -22.368, 22.527], [-6.178, -21.102, 22.527], [-7.806, -24.899, 22.527], [-5.092, -23.633, 22.527]]}, "structure_relaxed_by_DFT": {"cell_angstrom": [[-6.511, 0.0, 0.0], [0.0, -15.191, 0.0], [0.0, 0.0, 28.027]], "elements": ["F", "F", "F", "F", "F", "Mg", "Mg", "Mg", "Mg", "Mg", "Mg", "Mg", "Mg", "Mg", "Mg", "F", "F", "F", "F", "F", "F", "F", "F", "F", "F", "F", "F", "F", "F", "F", "F", "F", "F", "F", "F", "Mg", "Mg", "Mg", "Mg", "Mg", "Mg", "Mg", "Mg", "Mg", "Mg", "F", "F", "F", "F", "F", "F", "F", "F", "F", "F", "F", "F", "F", "F", "F", "F", "F", "F", "F", "F", "Mg", "Mg", "Mg", "Mg", "Mg", "Mg", "Mg", "Mg", "Mg", "Mg", "F", "F", "F", "F", "F", "F", "F", "F", "F", "F", "F", "F", "F", "F", "F", "Al", "Al", "Al", "Al", "Al", "Al", "Al", "Al", "Al", "Al", "Al", "Al", "Al", "Al", "Al", "Al", "Al", "Al", "Al", "Al", "Al", "Al", "Al", "Al", "Al", "Al", "Al", "Al", "Al", "Al", "Al", "Al", "Al", "Al", "Al", "Al", "Al", "Al", "Al", "Al", "Al", "Al", "Al", "Al", "Al", "Al", "Al", "Al"], "positions_angstrom": [[-3.255, -12.157, 5.5], [-3.255, -9.119, 5.5], [-3.255, -6.081, 5.5], [-3.255, -3.042, 5.5], [-3.255, -0.004, 5.5], [-3.253, -10.638, 6.635], [-3.253, -7.6, 6.635], [-3.253, -4.561, 6.635], [-3.253, -1.523, 6.635], [-3.253, -13.676, 6.635], [-6.509, -12.156, 6.85], [-6.509, -9.118, 6.85], [-6.509, -6.079, 6.85], [-6.509, -3.041, 6.85], [-6.509, -0.003, 6.85], [-5.281, -10.637, 6.673], [-5.281, -7.598, 6.673], [-5.281, -4.56, 6.673], [-5.281, -1.522, 6.673], [-5.281, -13.675, 6.673], [-1.224, -10.637, 6.669], [-1.224, -7.598, 6.669], [-1.224, -4.56, 6.669], [-1.224, -1.522, 6.669], [-1.224, -13.675, 6.669], [-3.253, -12.155, 8.052], [-3.253, -9.117, 8.052], [-3.253, -6.079, 8.052], [-3.253, -3.04, 8.052], [-3.253, -0.002, 8.052], [-6.511, -12.153, 8.766], [-6.511, -9.115, 8.766], [-6.511, -6.077, 8.766], [-6.511, -3.039, 8.766], [-6.511, -0.0, 8.766], [0.0, -10.634, 10.04], [0.0, -7.596, 10.04], [0.0, -4.557, 10.04], [0.0, -1.519, 10.04], [0.0, -13.672, 10.04], [-3.256, -12.153, 10.04], [-3.256, -9.115, 10.04], [-3.256, -6.076, 10.04], [-3.256, -3.038, 10.04], [-3.256, 0.0, 10.04], [-1.971, -10.634, 10.04], [-1.971, -7.596, 10.04], [-1.971, -4.557, 10.04], [-1.971, -1.519, 10.04], [-1.971, -13.672, 10.04], [-4.54, -10.634, 10.04], [-4.54, -7.596, 10.04], [-4.54, -4.557, 10.04], [-4.54, -1.519, 10.04], [-4.54, -13.672, 10.04], [-6.503, -12.156, 11.33], [-6.509, -9.114, 11.325], [-6.515, -6.072, 11.331], [-6.522, -3.042, 11.332], [-6.494, 0.004, 11.331], [-3.253, -12.164, 12.011], [-3.252, -9.114, 12.005], [-3.25, -6.057, 12.015], [-3.256, -3.062, 12.019], [-3.246, 0.029, 12.019], [-3.23, -10.633, 13.257], [-3.268, -7.593, 13.25], [-3.27, -4.567, 13.333], [-3.246, -1.515, 13.234], [-3.224, -13.651, 13.329], [-6.494, -12.143, 13.319], [-6.505, -9.112, 13.327], [-6.515, -6.082, 13.322], [-6.524, -3.031, 13.33], [-6.482, -0.001, 13.33], [-5.202, -10.634, 13.257], [-5.241, -7.605, 13.229], [-5.244, -4.545, 13.275], [-5.217, -1.534, 13.242], [-5.206, -13.655, 13.304], [-1.255, -10.618, 13.23], [-1.298, -7.589, 13.256], [-1.29, -4.569, 13.303], [-1.276, -1.499, 13.24], [-1.251, -13.68, 13.269], [-3.033, -12.084, 14.567], [-3.241, -9.107, 14.577], [-3.463, -6.144, 14.577], [-3.127, -2.981, 14.583], [-3.352, -0.043, 14.584], [-7.425, -14.163, 16.528], [-5.025, -12.899, 16.596], [-8.625, -11.712, 16.453], [-6.475, -16.691, 16.427], [-10.304, -15.362, 16.475], [-7.895, -20.472, 16.587], [-5.501, -19.21, 16.538], [-9.124, -18.011, 16.469], [-6.824, -22.97, 16.428], [-4.288, -21.658, 16.443], [-6.117, -25.599, 16.432], [-9.69, -24.281, 16.498], [-9.451, -13.514, 18.383], [-6.764, -12.238, 18.521], [-4.048, -10.996, 18.35], [-8.348, -16.035, 18.387], [-5.683, -14.828, 18.499], [-9.976, -19.851, 18.378], [-7.238, -18.543, 18.507], [-4.568, -17.331, 18.378], [-8.864, -22.365, 18.356], [-6.157, -21.134, 18.517], [-7.782, -24.873, 18.446], [-5.121, -23.682, 18.424], [-7.542, -14.15, 20.408], [-4.829, -12.884, 20.408], [-8.627, -11.618, 20.408], [-6.457, -16.682, 20.408], [-10.255, -15.416, 20.408], [-8.085, -20.479, 20.408], [-5.372, -19.214, 20.408], [-9.17, -17.948, 20.408], [-6.999, -23.011, 20.408], [-4.286, -21.745, 20.408], [-5.914, -25.543, 20.408], [-9.712, -24.277, 20.408], [-9.441, -13.517, 22.403], [-6.728, -12.251, 22.403], [-4.015, -10.985, 22.403], [-8.356, -16.049, 22.403], [-5.643, -14.783, 22.403], [-9.984, -19.846, 22.403], [-7.271, -18.58, 22.403], [-4.558, -17.315, 22.403], [-8.898, -22.378, 22.403], [-6.186, -21.112, 22.403], [-7.813, -24.91, 22.403], [-5.1, -23.644, 22.403]]}, "run_times": ["search of a film's placings with PET-MAD (138 atoms): 87 s on 16 vCPUs (AMD EPYC).", "r²SCAN+rVV10 relaxation of a slab, 5 runs (48 to 138 atoms): 38 to 580 s each on 16 vCPUs (AMD EPYC, Intel Xeon).", "r²SCAN+rVV10 levels of a slab (138 atoms): 86 s on 16 vCPUs (Intel Xeon)."]}